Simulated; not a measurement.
{"formula": "Mg2Ti3O8", "space_group": "P6_3mc", "property": "vacancy", "of": {"defect": "O vacancy", "site": ["O", "6c", 0.1634, 0.8366, 0.2713], "charge": 0}, "method": {"name": "r²SCAN supercell, relaxed in a fixed cell", "program": "dft", "known_error": "In 25 pure metals the vacancy's energy was 0.3 eV from the measured one on average and up to 1.1 eV off, and O's in twelve oxides 0.8 eV and up to 1.9; no alloy or metallic compound was checked, and of magnetic compounds only two oxides, whose O vacancies were 0.3 and 0.9 eV too high."}, "notes": ["It is in a supercell of 78 atoms that repeats every 10.2 Å.", "In the compound the chemical potential of O is at most its element's, and wherever it is lower, the vacancy costs less by as much.", "Only the neutral defect was calculated, though in a crystal with a gap a charged one may cost less.", "An element's sites are numbered in the order in which the structure lists them.", "The remaining notes are on the crystal's structure and ground state.", "In a wide-gap oxide of Ti, V, Nb, Ta, Mo or W, the gap in r²SCAN is typically 0 to 15% below the measured edge of absorption, by our tests."], "caution": "The crystal's structure or ground state is in some doubt; see the notes after the results.", "structure": {"cell": {"a": 5.915, "c": 9.341}, "sites": [["Mg", "2b", "1/3", "2/3", 0], ["Mg", "2b", "1/3", "2/3", 0.3931], ["Ti", "6c", 0.1628, 0.8372, 0.6726], ["O", "2a", 0, 0, 0.0649], ["O", "2b", "1/3", "2/3", 0.7856], ["O", "6c", 0.1634, 0.8366, 0.2713], ["O", "6c", 0.4811, 0.5189, 0.5503]], "relaxed_in": "r²SCAN", "starting_structure": "a calculated one from the Materials Project"}, "values": {"formation_energy_with_its_atom_put_in_its_element_eV": 5.41, "the_same_with_no_atom_moved_eV": 6.34, "element_as": "O₂ molecules", "change_of_net_moment_muB": 1.9}, "ground_state": {"method": "r²SCAN", "program": "dft", "energy_above_hull_meV_per_atom": 48, "magnetic_order": "none"}, "notes_on_the_results": {"notes": ["Of the sites that DFT relaxed, the cheapest is O3.", "Relaxing moves the nearest atoms: 2 Ti by 0.38 Å outwards; 1 Mg by 0.28 Å outwards.", "The crystal's gap in r²SCAN is 3.17 eV, and the vacancy leaves 2.0 electrons in levels about 0.1 eV under the conduction band. In so small a cell, the vacancy's energy can lie 0.5 eV from a lone one's.", "The vacancy is set against the supercell relaxed without it, which lies 0.08 eV under the undistorted crystal. A learned potential (PET-OMat) gave DFT its first guesses, and found no other low minimum by pushing the atoms around this vacancy. From the undistorted crystal, DFT reached the same energy. Also relaxed: O4 from its first guess, 0.05 eV higher (its largest move is Mg's 1.75 Å, its shortest new contact is Mg–O at 2.16 Å and its highest filled level lies about 3.1 eV above the valence band); O1 from the undistorted crystal, 0.52 eV higher (its largest move is O's 0.04 Å and its highest filled level lies about 2.5 eV above the valence band); O1 from its first guess, 0.78 eV higher (its largest move is Ti's 0.26 Å and its highest filled level lies about 3.1 eV above the valence band); O4 from the undistorted crystal, 0.98 eV higher. A further site was relaxed only with that potential, which can't rule out O2.", "The remaining notes are on the crystal's structure and ground state.", "Learned potentials relaxed some other structures of this formula and put them higher, and DFT didn't calculate them, so one may still be lower."]}, "run_times": {"this_property": ["The learned potential PET-OMat, relaxations of a supercell with a vacancy (77 atoms, 4 defect positions): 91 s on 16 vCPUs (AMD EPYC).", "r²SCAN relaxation in a fixed cell, 7 runs (2×2×2 k-mesh): from 17 s (77 atoms, 6 steps) to 2.6 min (77 atoms, spin-polarised, 16 steps) on 16 vCPUs (AMD EPYC), summing to 7.2 min.", "r²SCAN relaxation in a fixed cell, 3 runs (77 atoms, 2×2×2 k-mesh): from 31 s (5 steps) to 3.1 min (11 steps) on 4 vCPUs, summing to 5.3 min.", "r²SCAN relaxation in a fixed cell (77 atoms, 2×2×2 k-mesh, spin-polarised, 9 steps): 7 s on one H100 GPU.", "r²SCAN single point, 15 runs: from 19 s (77 atoms, 2×2×2 k-mesh, spin-polarised) to 1.9 min (77 atoms, 25 k-points, spin-polarised) on 16 vCPUs (AMD EPYC), summing to 11 min.", "r²SCAN single point, 12 runs: from 6 s (26 atoms, 24 k-points) to 13 min (77 atoms, 2×2×2 k-mesh, spin-polarised) on 4 vCPUs, summing to 40 min.", "Together these used 8.3 vCPU-hours and 7 s of an H100.", "Its runs, timed or not, include those on the perfect crystal, but not any shared ones behind its element's energy."]}}